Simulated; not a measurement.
{"material": "Fe(110) on PdCoO₂(01−12) (delafossite structure)", "family": "metal films on metallic oxides", "design": {"metal": "Fe(110)", "substrate": "PdCoO2(01-12)"}, "interface": "Fe(110) on PdCoO₂(01−12) (delafossite structure)", "metal_structure": "bcc", "model": "A clean film on a clean face, at 0 K. It is strained to a common cell with at least six of its atoms to a layer, and never to a smaller one or a multiple of that, even where the two lattices match, so it usually meets the face at many different sites. The work of adhesion is the work to part them, or twice the metal's surface energy if that is less. The contact angle follows from it by the Young–Dupré equation.", "method": "r²SCAN+rVV10 with PAW at 450 eV, in the DFT code. The learned potential PET-MAD searched for the face's reconstruction and the film's placing, and DFT relaxed the lowest that it found, with the ceramic's lower half held and the film's outer layers rigid. There is no dipole correction. Each material's crystal and surface energy, and an insulator's band edges, were calculated once beforehand, and aren't among this design's timed runs.", "check_against_measurements": {"summary": "No measurement of wetting was found for these crystals, so the values are unchecked. On insulating oxides and halides, the same method's changes were 0.73 J/m² off, against 0.84 for predicting none.", "properties": {}}, "warnings": ["PET-MAD has no spin and distorts iron films, so this placing is little better than random. A defect left in the film can lower the work by about 0.25 J/m².", "The pair was screened for reactions by a potential with no spin, which can miss this metal's."], "caution": "Some of these results are doubtful; see the notes after them.", "work_of_adhesion_J_per_m2": 3.31, "work_to_part_J_per_m2": 3.31, "work_to_part_before_sides_relax_J_per_m2": 3.69, "work_to_part_by_PET_MAD_J_per_m2": 2.87, "contact_angle_degrees": 80, "metal_surface_energy_J_per_m2": 2.84, "ceramic_surface_energy_mean_of_both_faces_J_per_m2": 1.72, "first_layer_above_highest_ceramic_atom_angstrom": 1.61, "first_layer_to_nearest_ceramic_atom": {"Fe–O": {"least_angstrom": 1.94, "mean_angstrom": 2.44}, "Fe–Co": {"least_angstrom": 2.44, "mean_angstrom": 2.93}, "Fe–Pd": {"least_angstrom": 2.46, "mean_angstrom": 2.99}}, "in_the_top_angstrom_of_a_cell_of_the_bare_face": "2 O, 1 Co and 1 Pd", "area_angstrom2": 86.2, "film_principal_strains": [0.0281, -0.0301], "angle_as_laid_between_film_shortest_in_plane_bond_and_face_shortest_repeat_degrees": 9.5, "k_mesh": [3, 3, 1], "crystals": ["PdCoO₂ is indexed in R-3m, with a = 2.814 Å, c = 17.721 Å, as DFT relaxed it. It started from the Materials Project's entry mp-18919, which PET-MAD relaxed first."], "structure_relaxed_by_PET_MAD": {"cell_angstrom": [[-5.627, 6.126, 0.0], [-8.441, -6.126, 0.0], [0.0, 0.0, 26.487]], "elements": ["O", "O", "O", "O", "O", "Co", "Co", "Co", "Co", "Co", "Pd", "Pd", "Pd", "Pd", "Pd", "O", "O", "O", "O", "O", "O", "O", "O", "O", "O", "Co", "Co", "Co", "Co", "Co", "Pd", "Pd", "Pd", "Pd", "Pd", "O", "O", "O", "O", "O", "O", "O", "O", "O", "O", "Co", "Co", "Co", "Co", "Co", "Pd", "Pd", "Pd", "Pd", "Pd", "O", "O", "O", "O", "O", "O", "O", "O", "O", "O", "Co", "Co", "Co", "Co", "Co", "Pd", "Pd", "Pd", "Pd", "Pd", "O", "O", "O", "O", "O", "Fe", "Fe", "Fe", "Fe", "Fe", "Fe", "Fe", "Fe", "Fe", "Fe", "Fe", "Fe", "Fe", "Fe", "Fe", "Fe", "Fe", "Fe", "Fe", "Fe", "Fe", "Fe", "Fe", "Fe", "Fe", "Fe", "Fe", "Fe", "Fe", "Fe", "Fe", "Fe", "Fe", "Fe", "Fe", "Fe", "Fe", "Fe", "Fe", "Fe", "Fe", "Fe", "Fe", "Fe", "Fe", "Fe", "Fe", "Fe", "Fe", "Fe", "Fe", "Fe", "Fe", "Fe", "Fe", "Fe", "Fe", "Fe", "Fe", "Fe"], "positions_angstrom": [[-5.628, -2.94, 5.5], [-8.441, 3.186, 5.5], [-5.628, 3.186, 5.5], [-11.255, -2.94, 5.5], [-8.441, -2.94, 5.5], [-4.221, -1.887, 6.032], [-7.035, 4.24, 6.032], [-4.221, 4.24, 6.032], [-9.848, -1.887, 6.032], [-7.035, -1.887, 6.032], [-11.256, 1.305, 6.061], [-8.442, 1.305, 6.061], [-5.628, 1.305, 6.061], [-2.814, 1.305, 6.061], [-8.442, -4.822, 6.061], [-5.628, -0.668, 6.496], [-2.814, -0.668, 6.496], [-5.628, 5.458, 6.496], [-11.255, -0.668, 6.496], [-8.441, -0.668, 6.496], [-4.221, -2.269, 7.834], [-7.034, 3.857, 7.834], [-4.221, 3.857, 7.834], [-9.848, -2.269, 7.834], [-7.034, -2.269, 7.834], [-5.628, -1.124, 8.335], [-2.814, -1.124, 8.335], [-5.628, 5.002, 8.335], [-11.255, -1.124, 8.335], [-8.441, -1.124, 8.335], [-9.848, 1.936, 8.358], [-7.035, 1.936, 8.358], [-4.221, 1.936, 8.358], [-9.848, -4.19, 8.358], [-7.035, -4.19, 8.358], [-9.848, 0.016, 8.875], [-7.034, 0.016, 8.875], [-4.221, 0.016, 8.875], [-1.407, 0.016, 8.875], [-12.662, 0.016, 8.875], [-5.629, -1.602, 10.173], [-2.81, -1.598, 10.179], [-5.623, 4.524, 10.176], [-11.258, -1.61, 10.172], [-8.444, -1.61, 10.167], [-4.225, -0.462, 10.711], [-1.397, -0.465, 10.721], [-12.66, -0.468, 10.719], [-9.854, -0.473, 10.704], [-7.045, -0.464, 10.702], [-5.621, -3.537, 10.7], [-8.443, 2.598, 10.71], [-5.629, 2.593, 10.713], [-2.807, 2.582, 10.705], [-8.435, -3.545, 10.7], [-11.249, 0.671, 11.262], [-8.454, 0.677, 11.248], [-5.637, 0.675, 11.264], [-2.808, 0.665, 11.273], [-8.434, -5.456, 11.289], [-4.246, -0.971, 12.53], [-1.372, -0.977, 12.559], [-12.647, -0.983, 12.559], [-9.859, -0.994, 12.526], [-7.078, -0.967, 12.515], [-11.25, 0.125, 13.14], [-8.482, 0.134, 13.116], [-5.691, 0.11, 13.128], [-2.81, 0.07, 13.132], [-8.412, -6.01, 13.185], [-4.228, -2.889, 13.072], [-7.021, 3.23, 13.087], [-4.191, 3.189, 13.069], [-9.813, -2.922, 13.07], [-7.03, -2.899, 13.043], [-9.852, 1.234, 13.785], [-7.107, 1.253, 13.741], [-4.214, 1.209, 13.731], [-1.403, 1.266, 13.754], [-6.992, -4.841, 13.652], [-12.408, -0.74, 15.244], [-14.871, -1.28, 15.26], [-7.252, 2.525, 15.496], [-9.76, 2.33, 15.41], [-12.249, 1.869, 15.376], [-14.623, 1.25, 15.51], [-16.935, 1.311, 15.204], [-8.957, 4.597, 15.243], [-11.396, 4.251, 15.26], [-13.917, 3.926, 15.302], [-16.408, 3.687, 15.343], [-13.177, -3.036, 15.478], [-10.621, 6.576, 15.378], [-12.981, 6.137, 15.222], [-9.861, -0.274, 15.168], [-12.066, -2.004, 17.173], [-14.558, -2.447, 17.176], [-6.441, 1.082, 17.128], [-8.844, 0.788, 17.048], [-11.349, 0.374, 17.056], [-13.778, -0.136, 17.097], [-16.287, -0.331, 17.008], [-8.575, 3.358, 17.16], [-11.054, 2.929, 17.152], [-13.465, 2.483, 17.138], [-15.884, 2.192, 17.128], [-18.166, 1.612, 17.182], [-10.273, 5.222, 17.119], [-12.736, 4.837, 17.123], [-15.237, 4.562, 17.124], [-12.463, -0.549, 18.968], [-14.902, -0.958, 18.968], [-7.023, 2.718, 18.968], [-9.462, 2.31, 18.968], [-11.9, 1.901, 18.968], [-14.339, 1.493, 18.968], [-16.777, 1.084, 18.968], [-8.899, 4.76, 18.968], [-11.338, 4.352, 18.968], [-13.776, 3.943, 18.968], [-16.215, 3.535, 18.968], [-13.026, -3.0, 18.968], [-10.775, 6.802, 18.968], [-13.213, 6.394, 18.968], [-10.025, -0.141, 18.968], [-11.525, -1.57, 20.987], [-13.964, -1.979, 20.987], [-6.085, 1.697, 20.987], [-8.524, 1.289, 20.987], [-10.962, 0.88, 20.987], [-13.401, 0.472, 20.987], [-15.84, 0.063, 20.987], [-7.961, 3.739, 20.987], [-10.4, 3.331, 20.987], [-12.838, 2.922, 20.987], [-15.277, 2.514, 20.987], [-17.715, 2.105, 20.987], [-9.837, 5.781, 20.987], [-12.276, 5.373, 20.987], [-14.714, 4.964, 20.987]]}, "structure_relaxed_by_DFT": {"cell_angstrom": [[-5.627, 6.126, 0.0], [-8.441, -6.126, 0.0], [0.0, 0.0, 26.487]], "elements": ["O", "O", "O", "O", "O", "Co", "Co", "Co", "Co", "Co", "Pd", "Pd", "Pd", "Pd", "Pd", "O", "O", "O", "O", "O", "O", "O", "O", "O", "O", "Co", "Co", "Co", "Co", "Co", "Pd", "Pd", "Pd", "Pd", "Pd", "O", "O", "O", "O", "O", "O", "O", "O", "O", "O", "Co", "Co", "Co", "Co", "Co", "Pd", "Pd", "Pd", "Pd", "Pd", "O", "O", "O", "O", "O", "O", "O", "O", "O", "O", "Co", "Co", "Co", "Co", "Co", "Pd", "Pd", "Pd", "Pd", "Pd", "O", "O", "O", "O", "O", "Fe", "Fe", "Fe", "Fe", "Fe", "Fe", "Fe", "Fe", "Fe", "Fe", "Fe", "Fe", "Fe", "Fe", "Fe", "Fe", "Fe", "Fe", "Fe", "Fe", "Fe", "Fe", "Fe", "Fe", "Fe", "Fe", "Fe", "Fe", "Fe", "Fe", "Fe", "Fe", "Fe", "Fe", "Fe", "Fe", "Fe", "Fe", "Fe", "Fe", "Fe", "Fe", "Fe", "Fe", "Fe", "Fe", "Fe", "Fe", "Fe", "Fe", "Fe", "Fe", "Fe", "Fe", "Fe", "Fe", "Fe", "Fe", "Fe", "Fe"], "positions_angstrom": [[-5.628, -2.94, 5.5], [-8.441, 3.186, 5.5], [-5.628, 3.186, 5.5], [-11.255, -2.94, 5.5], [-8.441, -2.94, 5.5], [-4.221, -1.887, 6.032], [-7.035, 4.24, 6.032], [-4.221, 4.24, 6.032], [-9.848, -1.887, 6.032], [-7.035, -1.887, 6.032], [-11.256, 1.305, 6.061], [-8.442, 1.305, 6.061], [-5.628, 1.305, 6.061], [-2.814, 1.305, 6.061], [-8.442, -4.822, 6.061], [-5.628, -0.668, 6.496], [-2.814, -0.668, 6.496], [-5.628, 5.458, 6.496], [-11.255, -0.668, 6.496], [-8.441, -0.668, 6.496], [-4.221, -2.269, 7.834], [-7.034, 3.857, 7.834], [-4.221, 3.857, 7.834], [-9.848, -2.269, 7.834], [-7.034, -2.269, 7.834], [-5.628, -1.124, 8.335], [-2.814, -1.124, 8.335], [-5.628, 5.002, 8.335], [-11.255, -1.124, 8.335], [-8.441, -1.124, 8.335], [-9.848, 1.936, 8.358], [-7.035, 1.936, 8.358], [-4.221, 1.936, 8.358], [-9.848, -4.19, 8.358], [-7.035, -4.19, 8.358], [-9.848, 0.016, 8.875], [-7.034, 0.016, 8.875], [-4.221, 0.016, 8.875], [-1.407, 0.016, 8.875], [-12.662, 0.016, 8.875], [-5.633, -1.612, 10.17], [-2.821, -1.613, 10.17], [-5.63, 4.511, 10.168], [-11.255, -1.618, 10.164], [-8.441, -1.615, 10.166], [-4.229, -0.471, 10.707], [-1.41, -0.471, 10.7], [-12.663, -0.475, 10.699], [-9.85, -0.477, 10.699], [-7.04, -0.472, 10.705], [-5.628, -3.549, 10.683], [-8.451, 2.58, 10.69], [-5.633, 2.577, 10.692], [-2.811, 2.571, 10.679], [-8.433, -3.553, 10.676], [-11.255, 0.664, 11.227], [-8.449, 0.667, 11.238], [-5.637, 0.667, 11.247], [-2.821, 0.662, 11.234], [-8.442, -5.465, 11.226], [-4.247, -0.982, 12.536], [-1.412, -0.983, 12.521], [-12.661, -0.996, 12.516], [-9.854, -1.005, 12.512], [-7.054, -0.988, 12.526], [-11.26, 0.095, 13.107], [-8.468, 0.103, 13.114], [-5.664, 0.111, 13.134], [-2.831, 0.092, 13.122], [-8.445, -6.032, 13.122], [-4.252, -2.917, 13.063], [-7.044, 3.218, 13.032], [-4.184, 3.197, 13.03], [-9.816, -2.944, 13.027], [-7.038, -2.929, 13.048], [-9.862, 1.223, 13.724], [-7.087, 1.256, 13.742], [-4.241, 1.252, 13.741], [-1.419, 1.256, 13.669], [-7.033, -4.883, 13.657], [-12.532, -0.61, 15.293], [-14.968, -1.076, 15.295], [-7.097, 2.625, 15.433], [-9.535, 2.258, 15.416], [-11.985, 1.89, 15.357], [-14.414, 1.449, 15.335], [-16.81, 1.026, 15.386], [-8.928, 4.659, 15.274], [-11.372, 4.302, 15.26], [-13.866, 3.954, 15.271], [-16.347, 3.594, 15.33], [-13.137, -3.017, 15.431], [-10.729, 6.727, 15.458], [-13.131, 6.31, 15.4], [-10.009, -0.166, 15.328], [-11.591, -1.608, 17.385], [-14.035, -2.023, 17.413], [-6.131, 1.632, 17.43], [-8.574, 1.219, 17.406], [-11.021, 0.825, 17.382], [-13.455, 0.425, 17.374], [-15.877, -0.003, 17.376], [-8.033, 3.678, 17.398], [-10.475, 3.273, 17.387], [-12.916, 2.875, 17.372], [-15.345, 2.468, 17.365], [-17.765, 2.051, 17.408], [-9.861, 5.698, 17.406], [-12.306, 5.295, 17.398], [-14.763, 4.91, 17.373], [-12.52, -0.61, 19.424], [-14.958, -1.018, 19.424], [-7.08, 2.658, 19.424], [-9.519, 2.249, 19.424], [-11.957, 1.841, 19.424], [-14.396, 1.432, 19.424], [-16.834, 1.024, 19.424], [-8.956, 4.7, 19.424], [-11.394, 4.291, 19.424], [-13.833, 3.883, 19.424], [-16.272, 3.474, 19.424], [-13.083, -3.06, 19.424], [-10.832, 6.742, 19.424], [-13.27, 6.333, 19.424], [-10.082, -0.201, 19.424], [-11.582, -1.631, 21.443], [-14.021, -2.039, 21.443], [-6.142, 1.636, 21.443], [-8.581, 1.228, 21.443], [-11.019, 0.82, 21.443], [-13.458, 0.411, 21.443], [-15.896, 0.003, 21.443], [-8.018, 3.679, 21.443], [-10.457, 3.27, 21.443], [-12.895, 2.862, 21.443], [-15.334, 2.453, 21.443], [-17.772, 2.045, 21.443], [-9.894, 5.721, 21.443], [-12.332, 5.312, 21.443], [-14.771, 4.904, 21.443]]}, "notes_on_the_results": {"known_limit": "There is no Hubbard U, and no spin unless the metal is a magnet, so the oxide's metal ions at the cut face may be poorly described. "}, "run_times": ["search of a film's placings with PET-MAD (140 atoms): 174 s on 16 vCPUs (AMD EPYC).", "r²SCAN+rVV10 relaxation of a slab, 2 runs (140 atoms): 1,393 to 3,536 s each on 60 vCPUs (AMD EPYC).", "r²SCAN+rVV10 relaxation of a slab, 4 runs (60 to 80 atoms): 57 to 421 s each on 16 vCPUs (AMD EPYC, Intel Xeon)."]}